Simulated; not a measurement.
{"formula": "Ag3PtF7", "space_group": "Cm", "property": "band gap", "method": {"name": "HSE06, without phonons or spin–orbit coupling, but for the values that name the coupling", "program": "dft", "known_error": "We have no test on such crystals, and in our tests on nine compounds of Pd, Pt or Ir without moments, none an oxide, fluoride or chloride, HSE06 missed the measured gap by 0.3 eV on average, either way."}, "notes": ["If this gap lies between the filled and the empty d levels of Pt, excitations within that shell can absorb light far below it.", "HSE06's band edges were sought on its k-mesh, at points where the ground state's bands lie at or near their edges, and where its own levels pointed to a narrower gap. So a place that symmetry doesn't fix is usually taken from those bands, and is only rough.", "The change that spin–orbit coupling makes to the gap is from HSE06 made self-consistent with it.", "Coordinates of k are in the reciprocal axes of the conventional cell."], "caution": "The crystal's structure or ground state is in some doubt; see the notes after the results.", "structure": {"cell": {"a": 8.013, "b": 7.73, "c": 5.826, "beta": 118.15}, "sites": [["Ag", "2a", 0, 0, 0], ["Ag", "4b", 0.0078, 0.2309, 0.4014], ["Pt", "2a", 0.5022, 0, 0.9139], ["F", "2a", -0.0004, 0, 0.6179], ["F", "2a", 0.3703, 0, 0.1242], ["F", "2a", 0.6438, 0, 0.7187], ["F", "4b", 0.1605, 0.3144, 0.1427], ["F", "4b", 0.347, 0.1829, 0.6854]], "relaxed_in": "r²SCAN", "starting_structure": "a calculated one from the Alexandria database"}, "values": {"band_gap_eV": 2.81, "gap_type": "indirect", "valence_top_at": "near k = (0.4, 0.17, −0.48)", "conduction_bottom_at": "Γ", "least_direct_gap_eV": 3.0, "least_direct_gap_at": "Γ", "band_gap_with_spin_orbit_eV": 2.73, "least_direct_gap_with_spin_orbit_eV": 2.94}, "ground_state": {"method": "r²SCAN", "program": "dft", "energy_above_hull_meV_per_atom": 22, "band_gap_eV": 1.48, "band_gap_with_spin_orbit_eV": 1.41, "magnetic_order": "none"}, "notes_on_the_results": {"notes": ["The remaining notes are on the crystal's structure and ground state.", "The crystal's relaxation moved far from the starting structure."]}, "run_times": {"this_property": ["HSE06 single point with band energies, 2 runs (11 atoms): 21 s (3×3×3 k-mesh, bands at 1 k-point) and 54 s (100 k-points, bands at 6 k-points) on 16 vCPUs (AMD EPYC).", "HSE06+SOC single point with band energies (11 atoms, 3×3×3 k-mesh, bands at 1 k-point): 1.9 min on 16 vCPUs (AMD EPYC).", "Together these used 51 vCPU-minutes."]}}